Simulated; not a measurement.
{"material": "amorphous Si₇₇N₁₁H₇O₅ at 2.529 g/cm³", "family": "covalent amorphous films", "design": {"base": "Si", "second": "N", "second_percent": 11, "third": "H", "third_percent": 7, "fourth": "O", "fourth_percent": 5, "packing": 105}, "nominal_atomic_percent": {"H": 7.0, "N": 11.0, "O": 5.0, "Si": 77.0}, "method": "One cell of this glass, which learned potentials quenched from the melt and DFT then relaxed. One cell's values scatter about the glass's. Springs hindered gas molecules from forming while it was hot, and O from bonding to C or H. The density is an input. So fast a quench leaves far more dangling bonds than a real film has, and the composition may really crystallise or unmix. VASP then calculated the cells in r²SCAN+rVV10 at one k-point, without spin. A cell counts as relaxed if no force is over 0.15 eV/Å. A learned potential proposes how the ions follow a strain or a field, and directions in which it slides are pinned. That can leave one cell's modulus a fifth too high. The moduli are Voigt's averages, an upper bound. Neighbours are counted within 0.4 Å of the sum of their covalent radii but not across four-membered rings, and their means are over the atoms other than hydrogen. The mean bond length averages each kind of bond's median, and leaves out bonds to hydrogen. The formation energy is from the elements' crystals and molecules, whose runs had their own cutoff and k-meshes, with no correction. The electrons' responses are plain r²SCAN's. The spectrum is of independent electrons on a finer mesh, with the empty bands raised by HSE06's shift. The index is at 633 nm, from ε∞ in a finite field, with that spectrum's dispersion. A defect's absorption can pull a cell's index below √ε∞.", "check_against_measurements": {"summary": "Against measurements on deposited films, at their measured densities, this method's mean error, and its root-mean-square error in a change, were: Young's modulus 15% high and 31% (9 cases, and 4 with no value); index 31% high and 76% (10 cases, and 7 with no value); dielectric constant κ 4% low and 23% (13 cases, and 1 with no value). Over amorphous materials of all sorts, they were 1% high and 2% for 50 bond lengths, and 1% high and 13% for 53 coordination numbers. The index did no better than predicting no change. No formation energy or thermal conductivity was compared.", "properties": {"Young's modulus": {"bar": "missed, with an error in a change of 31%, against a bar of 22% and 143% for predicting no change", "least_change_taken_as_resolved": "37%"}, "dielectric constant κ": {"bar": "missed, with an error in a change of 23%, against a bar of 15% and 40% for predicting no change", "least_change_taken_as_resolved": "27%"}, "mean bond length": {"bar": "missed, with an error in a change of 2.7% among films, against a bar of 2% and 22% for predicting no change", "least_change_taken_as_resolved": "4%"}, "mean coordination number": {"bar": "missed, with an error in a change of 13% (15% among films), against a bar of 10% and 69% for predicting no change", "least_change_taken_as_resolved": "17%"}}, "failed": {"refractive index": "an error in a change of 76%, against a bar of 3.5% and 18% for predicting no change"}}, "atoms_in_the_cell": {"H": 7, "N": 11, "O": 5, "Si": 78}, "density_g_per_cm3": 2.529, "youngs_modulus_gpa": 119.279, "mean_coordination": 3.787, "mean_bond_length_angstrom": 2.189, "formation_energy_ev_per_atom": -0.157, "pressure_gpa": 3.579, "bulk_modulus_gpa": 98.221, "shear_modulus_gpa": 45.961, "hse06_gap_between_levels_at_gamma_ev": 0.47, "failures": ["It gave no response to a field. Its ε∞ was very uneven or far too large, as a level in the gap can make it, and is left out."], "structure_from_the_learned_potential": {"cubic_cell_side_angstrom": 11.688, "positions_angstrom": {"H": [[6.833, 9.184, 2.423], [7.491, 6.525, 8.905], [8.608, 10.802, 1.27], [11.038, 0.262, 4.555], [6.847, 7.762, 6.404], [7.162, 9.001, 7.968], [10.951, 4.909, 8.918]], "N": [[9.931, 9.69, 11.026], [0.719, 9.095, 9.998], [10.12, 7.582, 9.137], [11.204, 7.259, 11.688], [3.287, 7.782, 10.179], [11.127, 9.383, 1.855], [1.009, 6.412, 9.444], [2.072, 9.434, 0.715], [3.017, 4.738, 9.893], [10.826, 11.193, 8.773], [2.097, 6.204, 0.39]], "O": [[0.259, 11.236, 11.478], [8.844, 8.076, 1.127], [0.917, 11.425, 2.306], [0.542, 6.708, 2.559], [0.049, 4.738, 0.972]], "Si": [[7.396, 1.918, 1.153], [1.266, 5.96, 7.704], [3.977, 7.497, 2.728], [11.053, 10.634, 5.258], [2.932, 3.965, 3.11], [5.084, 2.744, 6.735], [6.235, 0.888, 7.506], [1.848, 3.943, 8.796], [10.369, 3.969, 1.463], [8.62, 3.433, 7.847], [2.457, 0.971, 4.713], [0.52, 6.272, 1.0], [7.652, 7.563, 0.062], [6.886, 5.989, 1.534], [7.769, 4.82, 6.158], [9.941, 10.493, 7.378], [5.356, 4.106, 3.455], [3.49, 9.552, 1.757], [7.563, 9.183, 3.722], [8.326, 0.274, 6.475], [0.665, 7.015, 4.182], [3.962, 3.504, 10.676], [6.144, 3.801, 10.051], [3.561, 11.279, 10.355], [10.232, 2.843, 11.101], [9.294, 6.659, 6.032], [6.085, 8.21, 5.212], [0.948, 8.355, 7.01], [10.887, 2.45, 3.101], [2.857, 2.566, 7.242], [3.577, 10.755, 3.786], [4.988, 10.692, 0.408], [11.619, 0.974, 8.205], [7.291, 2.048, 9.14], [1.316, 9.302, 4.882], [7.755, 3.771, 4.022], [6.0, 9.29, 8.85], [10.281, 8.58, 0.616], [0.69, 10.368, 1.148], [4.423, 7.588, 8.844], [9.681, 4.508, 9.567], [11.6, 7.561, 10.015], [4.657, 11.051, 8.322], [0.596, 2.364, 10.005], [9.179, 7.468, 3.867], [11.279, 10.383, 10.222], [8.542, 1.259, 10.918], [3.1, 2.051, 1.628], [1.841, 0.454, 6.902], [8.595, 10.724, 11.464], [5.529, 5.032, 6.81], [2.357, 9.243, 10.643], [11.243, 3.329, 5.223], [5.314, 0.946, 1.619], [2.591, 1.647, 11.021], [8.84, 5.388, 2.65], [11.388, 5.602, 5.833], [5.944, 5.791, 8.944], [3.94, 9.224, 5.446], [10.229, 8.204, 7.515], [4.98, 4.211, 1.091], [1.885, 3.31, 5.177], [8.821, 6.64, 9.863], [2.788, 10.026, 7.301], [10.046, 1.992, 6.773], [3.535, 6.381, 6.887], [5.646, 0.217, 3.778], [6.668, 9.537, 11.034], [7.265, 4.058, 0.34], [2.907, 7.22, 4.763], [1.229, 1.26, 2.809], [5.792, 6.465, 3.631], [7.897, 11.449, 4.246], [4.631, 2.115, 4.572], [10.915, 8.989, 3.548], [3.273, 5.724, 1.565], [8.64, 1.711, 3.15], [2.426, 6.268, 10.414]]}}, "structure_relaxed_by_dft": {"cubic_cell_side_angstrom": 11.688, "positions_angstrom": {"H": [[6.796, 9.228, 2.429], [7.538, 6.504, 8.944], [8.477, 10.792, 1.191], [11.0, 0.334, 4.54], [6.91, 7.614, 6.324], [7.215, 8.821, 7.898], [11.038, 4.887, 8.98]], "N": [[9.946, 9.772, 10.992], [0.723, 9.143, 9.944], [10.072, 7.57, 9.147], [11.178, 7.387, 11.668], [3.267, 7.774, 10.156], [11.144, 9.559, 1.848], [0.973, 6.454, 9.439], [2.073, 9.511, 0.676], [2.943, 4.746, 9.918], [10.866, 11.212, 8.714], [2.024, 6.241, 0.403]], "O": [[0.294, 11.305, 11.41], [8.883, 8.191, 1.157], [1.041, 11.651, 2.189], [0.417, 6.816, 2.527], [11.608, 4.86, 0.822]], "Si": [[7.513, 1.894, 1.209], [1.222, 5.945, 7.696], [3.825, 7.371, 2.727], [11.061, 10.702, 5.234], [1.782, 4.076, 3.114], [5.163, 2.678, 6.879], [6.33, 0.843, 7.608], [1.782, 3.945, 8.801], [10.399, 3.968, 1.471], [8.67, 3.435, 7.873], [2.573, 0.951, 4.62], [0.437, 6.374, 0.967], [7.728, 7.538, 0.128], [6.988, 6.003, 1.65], [7.827, 4.822, 6.176], [9.933, 10.498, 7.359], [5.439, 4.056, 3.631], [3.479, 9.475, 1.745], [7.564, 9.194, 3.716], [8.356, 0.296, 6.496], [0.618, 7.088, 4.166], [3.943, 3.54, 10.639], [6.182, 3.854, 10.174], [3.703, 11.168, 10.259], [10.299, 2.794, 11.127], [9.302, 6.684, 6.016], [6.12, 8.131, 5.179], [0.971, 8.347, 6.989], [11.036, 2.516, 3.112], [2.937, 2.561, 7.36], [3.639, 10.695, 3.779], [5.053, 10.509, 0.371], [11.651, 0.998, 8.153], [7.301, 2.106, 9.21], [1.298, 9.404, 4.864], [7.797, 3.755, 4.044], [6.032, 9.134, 8.742], [10.305, 8.72, 0.617], [0.734, 10.517, 1.128], [4.354, 7.517, 8.783], [9.76, 4.466, 9.593], [11.577, 7.621, 9.992], [4.751, 10.944, 8.223], [0.648, 2.3, 10.009], [9.218, 7.496, 3.837], [11.297, 10.438, 10.18], [8.581, 1.282, 10.925], [3.36, 1.791, 1.401], [1.886, 0.525, 6.816], [8.544, 10.725, 11.381], [5.592, 4.967, 6.87], [2.36, 9.257, 10.607], [11.42, 3.334, 5.247], [5.516, 0.721, 1.578], [2.725, 1.534, 10.822], [8.914, 5.379, 2.694], [11.373, 5.603, 5.789], [5.912, 5.782, 9.01], [3.99, 9.16, 5.407], [10.204, 8.207, 7.53], [4.455, 3.836, 1.435], [2.106, 3.673, 5.341], [8.853, 6.58, 9.929], [2.81, 10.059, 7.185], [10.078, 2.019, 6.75], [3.512, 6.192, 6.813], [5.669, 0.257, 3.83], [6.697, 9.406, 10.925], [6.645, 3.965, 0.708], [2.84, 7.245, 4.809], [1.424, 1.499, 2.73], [5.696, 6.419, 3.584], [7.911, 11.46, 4.275], [4.624, 2.157, 4.704], [10.915, 9.1, 3.537], [2.974, 5.558, 1.696], [8.766, 1.706, 3.211], [2.371, 6.279, 10.431]]}}, "run_times": ["melt and quenches on learned NEPs in LAMMPS, and an anneal on PET-MAD-S 1.6, 6 runs (101 to 108 atoms): 2,408 to 6,340 s each on 4 vCPUs (AMD EPYC, Intel Xeon).", "r²SCAN+rVV10 relaxation in VASP, 6 runs (101 to 108 atoms): 519 to 2,473 s each on 16 vCPUs (AMD EPYC, Intel Xeon).", "r²SCAN response to a field in VASP, 2 runs (101 to 107 atoms): 3,436 to 4,043 s each on 16 vCPUs (AMD EPYC).", "r²SCAN+rVV10 force constants in VASP (101 atoms): 1,173 s on 16 vCPUs (AMD EPYC).", "r²SCAN+rVV10 elastic constants in VASP, 6 runs (101 to 108 atoms): 946 to 1,904 s each on 16 vCPUs (AMD EPYC, Intel Xeon).", "HSE06 levels in VASP, 4 runs (101 to 108 atoms): 131 to 189 s each on 16 vCPUs (AMD EPYC).", "r²SCAN optical spectrum in VASP, 4 runs (101 to 108 atoms): 651 to 914 s each on 16 vCPUs (AMD EPYC).", "r²SCAN+rVV10 force constants in VASP, with no result: 341 s on 16 vCPUs (Intel Xeon).", "r²SCAN response to a field in VASP, with no result, 2 runs: 56 to 132 s each on 16 vCPUs (AMD EPYC, Intel Xeon)."]}